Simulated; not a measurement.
{"formula": "Nd2MgSnO6", "space_group": "P2_1/c", "property": "electric field gradients and quadrupole couplings", "method": {"name": "r²SCAN", "program": "our DFT code", "known_error": "In our tests on 74 crystals, 83 quadrupole couplings of various elements lay typically 10% from the measured ones, and within 25% four times in five, though small ones can be far off."}, "notes": ["The gradients are for atoms at rest. Vzz is the tensor's principal value of largest size. A coupling is the size of eQVzz/h, for the isotope's tabulated quadrupole moment Q (Stone, IAEA, INDC(NDS)-0833, 2021). A site's number counts its element's sites in the structure's order.", "Spin–orbit coupling is left out, which can move the gradients at and beside Sn. In our tests it moved some heavy elements' by next to nothing, and Bi's in Bi₂Se₃ by over half.", "Any hyperfine field from the 4f moments of Nd is left out.", "The remaining notes are on the crystal's structure and ground state.", "Nd is calculated as trivalent, with its 4f electrons held in the core, so their moment and levels are left out. Its PAW file is pslibrary's, regenerated with an added f projector that was set by agreement with VASP.", "The gap in r²SCAN is usually too narrow, but the 4f levels that are left out, above all Pr's and Tb's, can really lie inside a wide gap, and make the real one narrower still.", "The ground state's values with spin–orbit coupling are our DFT code's without it, plus the changes that VASP finds in r²SCAN, since our DFT code can't add it with our PAW files that hold 4f electrons in the core."], "values": {"sites": {"Nd": {"Vzz_1e21_V_per_m2": null}, "Mg": {"Vzz_1e21_V_per_m2": 0.181, "asymmetry": 0.73, "Vzz_axis": "at 70° to its shortest bond (to O)", "isotope": "25Mg", "quadrupole_coupling_size_MHz": 0.873, "highest_NQR_line_MHz": 0.241}, "Sn": {"Vzz_1e21_V_per_m2": -2.04, "asymmetry": 0.69}, "O1": {"Vzz_1e21_V_per_m2": 4.41, "asymmetry": 0.6, "isotope": "17O", "quadrupole_coupling_size_MHz": 2.73, "highest_NQR_line_MHz": 0.771}, "O2": {"Vzz_1e21_V_per_m2": 4.52, "asymmetry": 0.66, "isotope": "17O", "quadrupole_coupling_size_MHz": 2.8, "highest_NQR_line_MHz": 0.783}, "O3": {"Vzz_1e21_V_per_m2": 4.66, "asymmetry": 0.26, "isotope": "17O", "quadrupole_coupling_size_MHz": 2.88, "highest_NQR_line_MHz": 0.854}}}, "structure": {"cell": {"a": 5.538, "b": 5.748, "c": 9.663, "beta": 124.67}, "sites": [["Nd", "4e", 0.2337, 0.056, 0.7494], ["Mg", "2a", 0, 0, 0], ["Sn", "2d", 0.5, 0, 0.5], ["O", "4e", 0.1494, 0.2003, 0.4471], ["O", "4e", 0.2464, 0.7045, 0.4453], ["O", "4e", 0.3533, 0.0347, 0.2514]], "relaxed_in": "r²SCAN", "starting_structure": "a calculated one from the Open Quantum Materials Database"}, "ground_state": {"method": "r²SCAN", "program": "our DFT code", "energy_above_hull_meV_per_atom": 0, "magnetic_order_without_4f_moments": "none"}, "notes_on_the_results": {"notes": ["In 10²¹ V/m², Vzz comes out as −13.1 (asymmetry 0.22) at Nd. That isn't given as a value, since the 4f electrons are frozen as a round shell, which leaves out their own gradient."]}, "run_times": {"this_property": ["Our DFT code, r²SCAN single point with electric field gradients (20 atoms, 150 k-points): 10 s on 16 vCPUs (AMD EPYC)."]}}